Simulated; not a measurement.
{"material": "amorphous Si₆₂Ca₂₂Al₁₆ oxynitride with 59% N", "family": "silicate glasses and oxynitrides", "design": {"base": "Si", "second": "Al", "second_percent": 16, "third": "Ca", "third_percent": 22, "fourth": null, "fourth_percent": 0, "nitrogen": 59}, "nominal_atomic_percent": {"Al": 6.92, "Ca": 9.51, "N": 33.49, "O": 23.27, "Si": 26.81}, "method": "One cell of this glass, which learned potentials quenched from the melt and DFT then relaxed. One cell's values scatter about the glass's. Springs kept the hot anions from pairing. So fast a quench leaves more disorder than a real glass has, and the composition may really crystallise or unmix. VASP then calculated the cells in r²SCAN+rVV10 at one k-point, without spin. A cell counts as relaxed if no force is over 0.15 eV/Å. A learned potential proposes how the ions follow a strain or a field, and directions in which it slides are pinned. That can leave one cell's modulus a fifth too high. The moduli are Voigt's averages, an upper bound. Neighbours are counted within 1.32 times the cation's usual distance to its three nearest anions, and their means are over the cations. The mean bond length averages each kind of bond's median. The formation energy is from the elements' crystals and molecules, whose runs had their own cutoff and k-meshes, with no correction. The electrons' responses are plain r²SCAN's. The spectrum is of independent electrons on a finer mesh, with the empty bands raised by HSE06's shift. Tauc's line is fitted where α is 30,000 to 200,000 per cm, and no gap is given where it ends well below the cells' lowest transitions. The index is at 633 nm, from ε∞ in a finite field, with that spectrum's dispersion.", "check_against_measurements": {"summary": "Against measurements on dense films and bulk glasses of oxides and oxynitrides, this method's mean error, and its root-mean-square error in a change, were: density 1% low and 5% (45 cases); Young's modulus 18% low and 21% (29 cases); index 1% high and 3% (34 cases); dielectric constant κ 3% low and 37% (76 cases); Tauc gap 13% low and 23% (31 cases, and 1 with no value). Over amorphous materials of all sorts, they were 1% high and 2% for 50 bond lengths, and 1% high and 13% for 53 coordination numbers. No formation energy or thermal conductivity was compared.", "properties": {"density": {"bar": "met", "least_change_taken_as_resolved": "12%"}, "Young's modulus": {"bar": "missed, with an error in a change of 21% (23% among films), against a bar of 11% and 64% for predicting no change", "least_change_taken_as_resolved": "26%"}, "refractive index": {"bar": "missed, with an error in a change of 4.1% among films, against a bar of 3.5% and 19% for predicting no change", "least_change_taken_as_resolved": "7%"}, "dielectric constant κ": {"bar": "missed, with an error in a change of 37% (45% among films), against a bar of 15% and 90% for predicting no change", "least_change_taken_as_resolved": "45%"}, "Tauc gap": {"bar": "missed, with an error in a change of 23%, against a bar of 9% and 39% for predicting no change", "least_change_taken_as_resolved": "26%"}, "mean bond length": {"bar": "missed, with an error in a change of 2.7% among films, against a bar of 2% and 22% for predicting no change", "least_change_taken_as_resolved": "4%"}, "mean coordination number": {"bar": "missed, with an error in a change of 13% (15% among films), against a bar of 10% and 69% for predicting no change", "least_change_taken_as_resolved": "17%"}}}, "atoms_in_the_cell": {"Al": 7, "Ca": 9, "N": 33, "O": 22, "Si": 26}, "density_g_per_cm3": 2.966, "youngs_modulus_gpa": 143.819, "mean_coordination": 4.548, "mean_bond_length_angstrom": 1.954, "formation_energy_ev_per_atom": -1.954, "static_dielectric_constant": 10.916, "refractive_index": 1.876, "tauc_gap_ev": 5.175, "bulk_modulus_gpa": 101.768, "shear_modulus_gpa": 56.87, "electronic_dielectric_constant": 3.431, "hse06_gap_between_levels_at_gamma_ev": 4.587, "failures": [], "structure_from_the_learned_potential": {"cubic_cell_side_angstrom": 10.559, "positions_angstrom": {"Al": [[0.15, 3.116, 7.813], [1.804, 0.699, 3.815], [8.155, 8.922, 3.194], [6.161, 6.193, 7.243], [10.517, 5.66, 2.053], [2.401, 7.04, 1.118], [5.826, 10.225, 3.118]], "Ca": [[8.329, 4.774, 9.873], [4.406, 10.475, 6.43], [9.801, 3.236, 4.349], [1.732, 5.838, 5.309], [9.817, 8.15, 0.113], [7.569, 5.343, 2.835], [0.321, 8.968, 6.789], [3.87, 3.743, 7.876], [4.386, 1.393, 0.814]], "N": [[4.823, 6.267, 8.555], [5.651, 4.583, 6.33], [3.586, 2.148, 5.888], [3.475, 8.756, 7.733], [7.125, 9.892, 4.496], [2.955, 2.111, 3.099], [8.775, 9.918, 6.38], [8.348, 4.387, 5.774], [0.763, 7.305, 1.79], [0.542, 1.511, 2.775], [5.352, 9.624, 9.984], [6.502, 7.605, 6.012], [3.447, 7.458, 2.545], [1.969, 9.641, 3.078], [7.755, 0.942, 9.145], [1.755, 2.007, 8.118], [7.273, 1.747, 6.048], [8.748, 1.177, 1.218], [6.797, 3.045, 0.379], [1.965, 2.324, 0.305], [9.773, 9.488, 2.526], [5.486, 6.209, 3.681], [4.621, 9.136, 4.366], [7.728, 8.755, 9.962], [4.07, 6.636, 5.811], [7.284, 3.197, 8.091], [2.211, 6.004, 7.558], [0.477, 7.935, 4.574], [10.013, 2.968, 9.851], [0.88, 4.083, 1.779], [10.217, 4.899, 7.897], [5.791, 6.988, 0.783], [3.256, 7.763, 10.259]], "O": [[5.275, 3.522, 4.045], [0.114, 0.402, 9.856], [4.365, 10.094, 2.075], [2.763, 10.511, 9.794], [9.653, 1.823, 7.326], [4.966, 2.079, 9.132], [10.175, 5.496, 3.849], [3.24, 4.488, 4.554], [9.042, 1.077, 4.008], [1.271, 5.099, 9.939], [7.747, 5.987, 7.982], [6.41, 9.791, 7.472], [9.488, 6.792, 6.186], [0.967, 3.196, 6.022], [8.095, 3.263, 2.788], [6.283, 1.246, 2.398], [1.513, 0.542, 5.588], [8.387, 7.308, 3.76], [0.247, 7.446, 8.822], [3.851, 5.576, 0.92], [6.817, 9.058, 2.024], [9.048, 5.856, 1.128]], "Si": [[3.682, 9.167, 9.387], [8.153, 0.505, 5.221], [6.501, 2.438, 9.423], [7.426, 2.247, 1.746], [4.746, 6.516, 2.139], [1.648, 1.142, 9.602], [3.781, 2.898, 4.358], [7.018, 3.533, 6.348], [1.644, 2.562, 2.053], [4.51, 6.592, 10.182], [8.096, 1.718, 7.58], [7.29, 9.079, 6.167], [9.713, 0.635, 2.523], [8.919, 5.445, 6.956], [9.726, 6.918, 4.589], [3.548, 7.039, 7.46], [9.361, 1.395, 10.198], [5.158, 7.594, 4.921], [6.419, 8.572, 0.458], [0.848, 5.975, 8.532], [3.523, 9.055, 3.025], [0.808, 3.681, 0.095], [1.963, 1.928, 6.383], [6.863, 9.887, 9.071], [0.658, 8.566, 3.007], [4.821, 5.037, 4.871]]}}, "structure_relaxed_by_dft": {"cubic_cell_side_angstrom": 10.544, "positions_angstrom": {"Al": [[0.146, 3.116, 7.814], [1.812, 0.703, 3.808], [8.146, 8.903, 3.18], [6.136, 6.186, 7.239], [10.489, 5.645, 2.067], [2.396, 7.008, 1.118], [5.812, 10.201, 3.112]], "Ca": [[8.29, 4.795, 9.885], [4.391, 10.472, 6.43], [9.797, 3.212, 4.355], [1.722, 5.805, 5.288], [9.842, 8.21, 0.123], [7.576, 5.296, 2.972], [0.313, 8.917, 6.804], [3.866, 3.735, 7.881], [4.407, 1.36, 0.796]], "N": [[4.79, 6.243, 8.537], [5.619, 4.574, 6.332], [3.593, 2.164, 5.876], [3.466, 8.744, 7.715], [7.114, 9.872, 4.482], [2.979, 2.092, 3.08], [8.762, 9.894, 6.362], [8.306, 4.418, 5.737], [0.761, 7.283, 1.797], [0.549, 1.521, 2.763], [5.347, 9.593, 9.958], [6.482, 7.594, 6.019], [3.445, 7.438, 2.542], [1.965, 9.631, 3.059], [7.753, 0.943, 9.129], [1.759, 2.015, 8.104], [7.272, 1.756, 6.031], [8.735, 1.164, 1.208], [6.775, 3.022, 0.376], [1.963, 2.329, 0.293], [9.767, 9.47, 2.512], [5.481, 6.209, 3.683], [4.615, 9.128, 4.356], [7.738, 8.751, 9.945], [4.054, 6.623, 5.794], [7.283, 3.205, 8.076], [2.178, 6.004, 7.529], [0.489, 7.924, 4.577], [9.996, 2.969, 9.833], [0.897, 4.088, 1.774], [10.177, 4.893, 7.887], [5.783, 6.973, 0.763], [3.237, 7.75, 10.24]], "O": [[5.297, 3.528, 4.041], [0.122, 0.402, 9.84], [4.363, 10.061, 2.056], [2.77, 10.501, 9.777], [9.644, 1.826, 7.301], [4.97, 2.054, 9.084], [10.158, 5.483, 3.864], [3.235, 4.477, 4.505], [9.042, 1.066, 4.001], [1.255, 5.101, 9.915], [7.718, 5.981, 7.977], [6.403, 9.788, 7.458], [9.483, 6.8, 6.203], [0.973, 3.218, 6.013], [8.103, 3.238, 2.785], [6.267, 1.236, 2.399], [1.513, 0.558, 5.576], [8.375, 7.306, 3.783], [0.228, 7.446, 8.812], [3.836, 5.573, 0.914], [6.809, 9.035, 2.016], [9.003, 5.813, 1.176]], "Si": [[3.674, 9.146, 9.371], [8.141, 0.5, 5.206], [6.506, 2.421, 9.397], [7.414, 2.23, 1.743], [4.752, 6.508, 2.134], [1.655, 1.145, 9.583], [3.801, 2.891, 4.332], [6.995, 3.538, 6.332], [1.662, 2.565, 2.046], [4.491, 6.582, 10.162], [8.085, 1.722, 7.563], [7.277, 9.062, 6.157], [9.711, 0.635, 2.513], [8.888, 5.447, 6.944], [9.718, 6.915, 4.602], [3.522, 7.027, 7.446], [9.346, 1.401, 10.183], [5.147, 7.592, 4.919], [6.424, 8.549, 0.449], [0.823, 5.972, 8.51], [3.514, 9.034, 3.015], [0.804, 3.686, 0.098], [1.968, 1.943, 6.371], [6.859, 9.873, 9.057], [0.664, 8.551, 3.007], [4.801, 5.047, 4.873]]}}, "run_times": ["melt and quench on the learned potential PET-MAD-S 1.6 (with VASP's single points, to correct its pressure), 6 runs (97 to 104 atoms): 5,362 to 8,436 s each on 4 vCPUs (AMD EPYC).", "r²SCAN+rVV10 relaxation in VASP, 6 runs (97 to 104 atoms): 302 to 1,426 s each on 16 vCPUs (AMD EPYC, Intel Xeon).", "r²SCAN response to a field in VASP, 4 runs (97 to 104 atoms): 1,335 to 2,182 s each on 16 vCPUs (AMD EPYC).", "r²SCAN+rVV10 force constants in VASP, 4 runs (97 to 104 atoms): 546 to 713 s each on 16 vCPUs (AMD EPYC, Intel Xeon).", "r²SCAN+rVV10 elastic constants in VASP, 6 runs (97 to 104 atoms): 725 to 1,204 s each on 16 vCPUs (AMD EPYC, Intel Xeon).", "HSE06 levels in VASP, 4 runs (97 to 104 atoms): 104 to 287 s each on 16 vCPUs (AMD EPYC).", "r²SCAN optical spectrum in VASP, 4 runs (97 to 104 atoms): 649 to 771 s each on 16 vCPUs (AMD EPYC)."]}